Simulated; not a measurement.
{"property": "capture of carriers at a defect's level", "host": "crystalline InGaZnO₄, with Ga and Zn ordered in rows", "formula": "InGaZnO4", "space_group": "P2/m", "defect": "Al on a site of Ga next to N on a site of O", "symbol": "Al_Ga–N_O", "level": "(0/-1)", "lies_on": "site 3 of O's 4 kinds (2 Ga and 2 Zn at a mean 2.03 Å in the crystal)", "series": ["Capture at the levels of Al_Ga–N_O in crystalline InGaZnO₄, with Ga and Zn ordered in rows", "Capture at the (0/-1) level of Al_Ga in crystalline InGaZnO₄, with Ga and Zn ordered in rows, alone and with a neighbouring defect", "Capture at the (0/-1) level of N_O in crystalline InGaZnO₄, with Ga and Zn ordered in rows, alone and with a neighbouring defect"], "method": "Every value is calculated by DFT, and not measured, in our plane-wave PAW DFT code. Each is under its method's name: the screened hybrid HSE06; DD-r²SCAN, which is r²SCAN with a share of 1/ε∞ = 0.247 of unscreened exact exchange; the middle-range hybrid HISS; or plain r²SCAN, whose gap is too narrow. The cell has 168 sites, on r²SCAN's lattice, with one mean-value k-point and smooth cutoffs centred on 510 eV (HSE06 and HISS) and 540 eV (DD-r²SCAN and r²SCAN). Each charge's start came from a search of many sites, shapes and spins in r²SCAN and HSE06, on an earlier build. HSE06 relaxed those starts. To find two states that a downhill path joins, one charge's structure is then given the other charge and relaxed. Each method relaxed both states at those spins, and followed each along the line through the minima, with closed shells kept unpolarised. Lower electronic states were searched for at both minima's structures, and not at the other points. The points take a looser SCF tolerance than the default, which moved a test's energy by under 0.2 meV. Where the carrier leaves its orbital on the defect, the difference of the two curves is extended as a straight line. Levels have Kumagai and Oba's correction (Phys. Rev. B 89, 195205), and count from that method's own band edges. The ions beyond the cell are added, as a second vibration that a point charge displaces, to the relaxation energies, Huang–Rhys factors, light, barriers and cross-sections. Cross-sections follow Alkauskas, Yan and Van de Walle (Phys. Rev. B 90, 075202), on each method's anharmonic curves. All take HSE06's electron–phonon coupling with the bands within 26 meV of the edge, uncorrected for the cell's charge, and a point charge's Sommerfeld factor at HSE06's harmonic mean mass. That analysis is by our own code. There is no spin–orbit coupling, dispersion term, vibrational entropy or narrowing of the gap by vibrations.", "lab_check": {"result": "This kind missed most of the marks that were set before it was compared with measurements. Only its levels passed. The figures are HSE06's, mostly for Si, Ge and GaN, and no gate oxide or silicon nitride was checked.", "levels": "Passed in HSE06 and DD-r²SCAN, and missed in the other two. 55 of 57 were found, and missed by 0.13 eV on average (10% of the gap), and by up to 0.67. DD-r²SCAN's missed by 0.13, HISS's by 0.18 and r²SCAN's by 0.28. Differences within a host missed by 0.14 eV, which is 90% of their mean size, though those over 0.2 eV had the right sign in 93% of pairs. The only three in oxides (Ga₂O₃ and ZnO) were all about 0.4 eV too shallow (34 to 71% of their depth). HSE06's gaps of GaN and AlN are 8% too narrow, and the other hybrids' 5 to 16% too wide. Oxides' gaps may be further off.", "relaxation_energies": "Missed. 20 were too large by 0.17 eV on average (53% of the measured mean), as an offset and not a factor, and the other hybrids' were larger still. In GaN about 0.07 eV of that comes from how the measured ones are defined. Changes within a host were good to 28%, and those over 0.1 eV had the right sign in 96% of pairs. Ten phonon energies were 37% too low, largely as they leave out the ions beyond the cell.", "light": "Missed. All 16 energies were too low, by 0.45 eV on average (17%; DD-r²SCAN's missed by 12% and HISS's by 11%) and by up to 1.3 in ZnO, though changes over 0.2 eV within a host all had the right sign. Ten widths in GaN were within 11% on average, but their order was unreliable.", "cross_sections": "Missed badly. 30 of 44 got a value. The 16 that release under three times their relaxation energy were off by a median factor of 10, and by up to 10⁵. The other 14 were off by a median factor of about 6,000, and by up to 10¹⁰ or more, nearly all too low, as were all 7 at attractive centres.", "barriers": "Missed. The cross-sections' own had a value for only 11, which missed by 0.02 eV on average, or as much as their size. Of the 16 classical barriers on the curves, 8 were under 0.1 eV, and the rest were 0.12 to 2.3 eV. So a high barrier or a small cross-section here doesn't show that the real capture is slow."}, "known_error": "A random sample, of 69 levels of 25 defects, was repeated in HSE06 in a cell about twice as large, at one k-point. In gaps over 2 eV the levels moved by 0.3% of the gap on average, the relaxation energies by 1.5% of their mean and the barriers by 5% of theirs. In narrower gaps those were 1.3%, 7% and 27%, the last mostly in a few cases. Cross-sections typically moved under twofold, but at worst by over 10⁵ (in Ge). By the later, fuller set of those repeats, about one in nine distances between the minima, and one in seven Huang–Rhys factors, moved by 10% or more. Searching 26 crossings in all coordinates changed their barriers by about 20% of their mean, and lowered 5 by over 0.1 eV. In a small cell, VASP's HSE06 repeated 172 sums of the two relaxation energies to 0.3% of their mean in the wider gaps, and to 0.5% in the narrower. In one more it ended in another electronic state, and was 55% higher. A barrier that rests on an extended curve is rough. Searching 61 defects again, with three times the random moves, found a lower state at 7 of their 183 stable charges (4%).", "definitions": "Q is the mass-weighted distance along the straight line from the higher charge's minimum (x = 0) to the lower's (x = 1). A charge's relaxation energy is its energy at the other's structure above its own minimum. Its phonon energy is from the cell's curvature along Q about that minimum, and its Huang–Rhys factor counts the phonons in its relaxation. A barrier on the curves is the least classical energy at which the two states meet, with the carrier at its band's edge. Tunnelling or a crossing off the line can make a real activation energy far lower, and a repulsive centre's field adds to it. Marcus's is (released − λ)²/4λ, for the mean relaxation energy λ, where the two are within twofold. A capture is inverted if it releases more than the final charge's relaxation energy. Light's energies are vertical ones, between the level and that band's edge. They're given where they lie in the gap and both charges keep the carrier on the defect, and don't show that it glows. A width is at half height, for a Gaussian. It takes one vibration along the line for all those in the cell, and so is narrower than they would give wherever soft and stiff ones both take part. A cross-section is for direct capture by many phonons alone, into one final structure, and is the coefficient over √(3kT/m), with the density-of-states mass. It leaves out capture through excited or hydrogen-like states, other vibrations, Auger capture and light, so a real one can be far larger. The carrier is taken to be in its band, though many oxides trap holes by themselves. A host's atom between the sites, with an empty site beside it, has sometimes just swung aside by about 1 Å, with its bonds whole. A small v is a vacancy.", "notes_with_values_in_HSE06_unless_they_name_another_method": ["Some of these results are doubtful; see the notes after them."], "band_gap_eV": {"HSE06": 3.02, "DD-r²SCAN": 4.08, "HISS": 4.04, "r²SCAN": 1.79}, "level_above_valence_band_eV": {"HSE06": 2.28, "DD-r²SCAN": 3.0, "HISS": 2.95, "r²SCAN": 1.43}, "distance_between_the_minima_u½Å": {"HSE06": 3.4, "DD-r²SCAN": 3.54, "HISS": 3.66, "r²SCAN": 3.09}, "longest_move_of_an_atom_Å": {"HSE06": 0.24, "DD-r²SCAN": 0.25, "HISS": 0.26, "r²SCAN": 0.2}, "part_of_each_relaxation_energy_from_ions_beyond_the_cell_eV": 0.26, "states": [{"charge": 0, "net_spin_μB": 1, "structure_in_HSE06": "One N lies on a 4-fold site of O, with 1 Al at 1.89 Å, 1 Ga at 1.92 Å and 1 Zn at 1.98 Å. One Al lies on a 5-fold site of Ga, with 4 O at 1.80 to 2.09 Å and 1 N at 1.89 Å. Those two atoms are 1.89 Å apart.", "relaxation_energy_eV": {"HSE06": 1.07, "DD-r²SCAN": 1.21, "HISS": 1.3, "r²SCAN": 0.85}, "phonon_energy_meV": {"HSE06": 25, "DD-r²SCAN": 26, "HISS": 26, "r²SCAN": 24}, "Huang_Rhys_factor": {"HSE06": 36.0, "DD-r²SCAN": 40.0, "HISS": 43.0, "r²SCAN": 29.0}}, {"charge": -1, "net_spin_μB": 0, "structure_in_HSE06": "One N lies on a 4-fold site of O, with 1 Al at 1.85 Å, 1 Ga at 1.86 Å and 2 Zn at 1.93 to 2.08 Å. One Al lies on a 5-fold site of Ga, with 4 O at 1.82 to 2.19 Å and 1 N at 1.85 Å. Those two atoms are 1.85 Å apart.", "relaxation_energy_eV": {"HSE06": 1.19, "DD-r²SCAN": 1.28, "HISS": 1.35, "r²SCAN": 1.0}, "phonon_energy_meV": {"HSE06": 29, "DD-r²SCAN": 29, "HISS": 30, "r²SCAN": 29}, "Huang_Rhys_factor": {"HSE06": 35.0, "DD-r²SCAN": 38.0, "HISS": 41.0, "r²SCAN": 30.0}}], "electron_capture": {"reaction": "Al_Ga–N_O(0) + e⁻ → Al_Ga–N_O(-1)", "centre": "neutral", "energy_released_eV": {"HSE06": 0.74, "DD-r²SCAN": 1.08, "HISS": 1.09, "r²SCAN": 0.36}, "barrier_on_the_curves_eV": {"HSE06": 0.04, "DD-r²SCAN": 0.01, "HISS": 0.01}, "Marcus's_barrier_eV": {"HSE06": 0.03, "DD-r²SCAN": 0.01, "HISS": 0.01, "r²SCAN": 0.09}, "absorbed_light_that_frees_the_carrier_eV": {"HSE06": 1.81, "DD-r²SCAN": 2.29, "HISS": 2.39, "r²SCAN": 1.21}, "doubts_on_the_cross_section": "With the coupling at Al_Ga–N_O(0) instead, HSE06 gives 2.6e-18 cm².", "direct_multiphonon_cross_section_at_300_K_cm²": {"HSE06": 2.4e-16, "DD-r²SCAN": 1.1e-15, "HISS": 9.6e-16, "r²SCAN": 1.9e-17}, "its_range_among_the_hybrids_in_decades": 0.7, "in_HSE06": {"coupling_eV_per_u½Å": 0.01, "coupling_taken_at": "Al_Ga–N_O(-1)", "Sommerfeld_factor_at_300_K": 1.0, "coefficient_at_300_K_cm³_per_s": 5.5e-09, "cross_section_cm²": {"150 K": 1.9e-16, "450 K": 2.4e-16}, "its_activation_energy_near_300_K_eV": 0.01}}, "hole_capture": {"reaction": "Al_Ga–N_O(-1) + h⁺ → Al_Ga–N_O(0)", "centre": "attractive", "energy_released_eV": {"HSE06": 2.28, "DD-r²SCAN": 3.0, "HISS": 2.95, "r²SCAN": 1.43}, "Marcus's_barrier_eV": {"HSE06": 0.29, "DD-r²SCAN": 0.62, "HISS": 0.5, "r²SCAN": 0.07}, "emitted_light_eV": {"HSE06": 1.21, "DD-r²SCAN": 1.8, "HISS": 1.65, "r²SCAN": 0.58}, "its_width_at_0_K_eV": {"HSE06": 0.44, "DD-r²SCAN": 0.46, "HISS": 0.47, "r²SCAN": 0.4}, "doubts_on_the_cross_section": "An attractive centre often captures much faster through its hydrogen-like states.", "direct_multiphonon_cross_section_at_300_K_cm²": {"HSE06": 3.9e-18, "DD-r²SCAN": 9.6e-23, "HISS": 6e-21, "r²SCAN": 1.6e-14}, "its_range_among_the_hybrids_in_decades": 4.6, "in_HSE06": {"coupling_eV_per_u½Å": 0.028, "coupling_taken_at": "Al_Ga–N_O(0)", "Sommerfeld_factor_at_300_K": 18.0, "coefficient_at_300_K_cm³_per_s": 3.2e-11, "cross_section_cm²": {"150 K": 1.2e-18, "450 K": 1.7e-17}, "its_activation_energy_near_300_K_eV": 0.08}}, "agreement_between_methods": {"the_level_lies": {"in the gap's upper half": "HSE06, DD-r²SCAN, HISS and r²SCAN"}, "the_lower_barrier_on_the_curves_is": {"the electron's": "HSE06, DD-r²SCAN, HISS and r²SCAN"}, "the_electron's_capture_is": {"not inverted": "HSE06, DD-r²SCAN, HISS and r²SCAN"}, "the_hole's_capture_is": {"inverted": "HSE06, DD-r²SCAN, HISS and r²SCAN"}, "range_of_λ_among_the_hybrids_as_percent_of_its_mean": 15}, "atoms_in_HSE06": {"orbital_that_takes_the_carrier": "By Löwdin's projections at x = 0.5 and one k-point, which can make like atoms differ, it has 68% on N1 (mostly p), and 1% on the half of the atoms that is furthest from the defect.", "bonds_and_near_distances_that_change_most_Å_from_0_to_-1": ["Zn2–N1 2.497 → 2.082", "O5–Ga1 2.195 → 2.364", "Zn2–O7 1.954 → 2.096", "O4–Al1 2.089 → 2.187", "Zn2–O6 1.985 → 2.057", "Zn3–O4 1.991 → 1.934"], "columns": "atom | place at x = 0, in Å from the defect's middle | move to x = 1, in Å | moments at x = 0 and 1, in μB | Bader charges likewise", "nearest_atoms": ["N1 | -0.81 0.49 -0.06 | -0.01 0.00 -0.18 | 0.73 0.00 | -1.38 -1.85", "Al1 | 0.81 -0.49 0.06 | -0.06 0.04 -0.02 | 0.02 0.00 | 2.56 2.55", "O1 | 2.34 0.42 -0.21 | -0.02 0.00 0.00 | 0.00 0.00 | -1.48 -1.48", "O2 | 0.83 -2.30 -0.12 | -0.01 0.01 -0.01 | 0.00 0.00 | -1.48 -1.47", "O3 | 0.76 -0.47 1.95 | 0.01 0.00 0.01 | 0.03 0.00 | -1.44 -1.44", "Ga1 | -0.88 2.40 0.08 | 0.00 -0.08 0.00 | 0.02 0.00 | 1.93 1.89", "Zn1 | -2.54 -0.47 0.12 | 0.05 0.03 0.00 | 0.02 0.00 | 1.31 1.28", "O4 | 0.75 -0.44 -2.03 | 0.11 -0.06 -0.12 | 0.04 0.00 | -1.39 -1.40", "Zn2 | -0.93 0.46 -2.56 | 0.02 0.01 0.23 | 0.03 0.00 | 1.34 1.32", "O5 | -0.86 2.37 -2.12 | 0.00 0.10 -0.16 | 0.03 0.00 | -1.33 -1.35", "O6 | -2.63 -0.52 -2.26 | -0.06 -0.03 -0.09 | 0.01 0.00 | -1.34 -1.35", "Zn3 | 0.72 -2.37 -2.50 | 0.01 -0.02 -0.01 | 0.00 0.00 | 1.35 1.35", "O7 | -0.94 0.45 -4.51 | 0.01 -0.01 0.09 | 0.00 0.00 | -1.31 -1.30"]}, "curves_in_HSE06": {"columns": "x | Q in u½Å | the cell's energy in eV above its own minimum, of Al_Ga–N_O(0) | of Al_Ga–N_O(-1). Brackets mark a point that the curve leaves out, as one charge's electrons are changing their state there or before it, and a dash one that wasn't obtained.", "points": ["-1.65 | -5.61 | 2.613 | (5.052)", "-1.23 | -4.19 | 1.412 | (3.738)", "-0.82 | -2.79 | 0.611 | 2.653", "-0.41 | -1.39 | 0.147 | 1.710", "0.00 | 0.00 | 0.000 | 0.928", "0.25 | 0.85 | 0.053 | 0.549", "0.50 | 1.70 | 0.207 | 0.258", "0.75 | 2.55 | 0.461 | 0.069", "1.00 | 3.40 | 0.812 | 0.000", "1.36 | 4.64 | 1.515 | 0.176", "1.66 | 5.63 | 2.301 | 0.646", "1.92 | 6.55 | 3.312 | 1.456", "2.17 | 7.38 | (4.643) | 2.671"]}, "host_crystal": {"primitive_cell_Å": ["6.6346 0.0248 0.0275", "-1.6479 2.8543 0.0000", "1.6985 0.9806 8.6074"], "supercell_matrix": [[-2, -3, 1], [0, 3, -1], [-1, -3, -1]], "nearest_image_Å": 13.2, "means_over_directions_in_r²SCAN": {"optical_permittivity": 4.05, "static_permittivity": 11.9, "mean_longitudinal_optical_phonon_meV": 70}, "masses_of_one_band_and_valley_in_HSE06": {"electron": {"density_of_states": 0.25, "harmonic_mean": 0.25}, "hole": {"density_of_states": 2.1, "harmonic_mean": 1.7}}}, "notes_on_the_results": {"notes_with_values_in_HSE06_unless_they_name_another_method": ["This Al_Ga–N_O(-1) lies 0.02 eV above the lowest that was found at that charge, which lies on site 1 of O's 4 kinds (2 Ga and 2 Zn at a mean 1.99 Å in the crystal). The level between the two charges' lowest states, which needs a change of site, is at 2.26 eV from the valence band's edge.", "In the search for starts this pair at 0 and -1 lay above its separated parts at every Fermi level, so there it isn't bound, and would last only while they can't move.", "When the lowest Al_Ga–N_O(-1) was given a hole, it relaxed to a state 0.18 eV above the lowest Al_Ga–N_O(0), which lies on site 3 of O's 4 kinds (2 Ga and 2 Zn at a mean 2.03 Å in the crystal)."]}, "run_times": ["HSE06 relaxation and search for lower electronic states in our DFT code, 4 runs (168 atoms): 24 to 47 s each on one H100.", "HSE06 in our DFT code: both charges' relaxations, the points of both curves, and the searches for lower electronic states (168 atoms): 273 s on one H100.", "HSE06 relaxation of the perfect supercell, and band edges in the primitive cell, in our DFT code (168 atoms): 20 s on one H200.", "HSE06 electron–phonon couplings with the band edges in our DFT code (168 atoms): 173 s on one H100.", "DD-r²SCAN in our DFT code: both charges' relaxations, the points of both curves, and the searches for lower electronic states (168 atoms): 289 s on one H100.", "DD-r²SCAN relaxation of the perfect supercell, and band edges in the primitive cell, in our DFT code (168 atoms): 27 s on one H200.", "HISS in our DFT code: both charges' relaxations, the points of both curves, and the searches for lower electronic states (168 atoms): 315 s on one H100.", "HISS relaxation of the perfect supercell, and band edges in the primitive cell, in our DFT code (168 atoms): 41 s on one H200.", "r²SCAN in our DFT code: both charges' relaxations, the points of both curves, and the searches for lower electronic states (168 atoms): 964 s on 32 vCPUs (Intel Xeon 6975P-C).", "r²SCAN relaxation of the perfect supercell, and band edges in the primitive cell, in our DFT code (168 atoms): 18 s on 32 vCPUs (AMD EPYC)."]}